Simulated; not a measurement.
{"formula": "C12H16Cl5N2Sb", "space_group": "P-1", "property": "Mössbauer parameters", "of": {"nucleus": "121Sb"}, "method": {"name": "r²SCAN+rVV10", "program": "dft", "known_error": "In our tests its isomer shifts missed 16 measured ones by 0.5 mm/s on average, and its quadrupole couplings missed 83 measured ones of various elements, three of them Sb's, by 10% in the median."}, "notes": ["The parameters are for atoms at rest. Velocities are for the γ ray of 37.13 keV. The coupling is eQVzz, for the ground level's tabulated quadrupole moment Q of −543 mb (Stone, IAEA, INDC(NDS)-0833, 2021).", "The isomer shift is against InSb, from the density at the nucleus by a straight line that is fitted to the measured shifts of 16 sites. In our tests that line put InSb itself at +0.47 mm/s, and not at zero. How well it ranks similar crystals hasn't been tested.", "Spin–orbit coupling is left out, which can move the gradients at and beside Sb. In our tests it moved some heavy elements' by next to nothing, and Bi's in Bi₂Se₃ by over half.", "The remaining notes are on the crystal's structure and ground state.", "In a crystal of molecules, the gap in r²SCAN+rVV10 was typically 35 to 45% narrower than by G₀W₀ in our tests."], "values": {"sites": {"Sb": {"isomer_shift_mm_per_s": -9.44, "quadrupole_coupling_mm_per_s": 2.13, "Vzz_1e21_V_per_m2": -4.85, "asymmetry": 0.12, "Vzz_axis": "at 28° to its shortest bond (to Cl)"}}}, "structure": {"cell": {"a": 9.002, "b": 10.258, "c": 10.254, "alpha": 99.06, "beta": 110.68, "gamma": 96.91}, "sites": [["N", "2i", 0.1396, 0.4258, 0.3513], ["N", "2i", 0.2815, 0.1593, 0.109], ["H", "2i", 0.0171, -0.0065, 0.391], ["H", "2i", 0.0333, 0.4926, 0.7871], ["H", "2i", 0.0595, 0.1355, 0.7637], ["H", "2i", 0.0893, 0.8397, 0.8951], ["H", "2i", 0.1033, 0.2303, 0.5713], ["H", "2i", 0.1091, 0.267, 0.0143], ["H", "2i", 0.1532, 0.9935, 0.7585], ["H", "2i", 0.2292, 0.4674, 0.321], ["H", "2i", 0.1827, 0.7503, 0.414], ["H", "2i", 0.2537, 0.5976, 0.7199], ["H", "2i", 0.2727, 0.9407, 0.314], ["H", "2i", 0.2526, 0.8708, 0.5758], ["H", "2i", 0.3076, 0.3418, 0.4917], ["H", "2i", 0.36, 0.2024, 0.0686], ["H", "2i", 0.334, 0.7223, 0.5683], ["H", "2i", 0.45, 0.0493, 0.2058], ["Sb", "2i", 0.4281, 0.6443, 0.1267], ["C", "2i", 0.0124, 0.5554, 0.7094], ["C", "2i", 0.0297, 0.1342, 0.1323], ["C", "2i", 0.0372, 0.0263, 0.7256], ["C", "2i", 0.0658, 0.2884, 0.4899], ["C", "2i", 0.0759, 0.0417, 0.2184], ["C", "2i", 0.095, 0.6956, 0.5707], ["C", "2i", 0.1359, 0.1933, 0.0799], ["C", "2i", 0.1319, 0.6149, 0.6713], ["C", "2i", 0.1815, 0.3496, 0.4488], ["C", "2i", 0.2308, 0.0122, 0.2488], ["C", "2i", 0.2234, 0.7625, 0.5298], ["C", "2i", 0.3314, 0.0711, 0.1912], ["Cl", "2i", 0.152, 0.6636, 0.1386], ["Cl", "2i", 0.2783, 0.3754, 0.8847], ["Cl", "2i", 0.4027, 0.8234, 0.966], ["Cl", "2i", 0.4366, 0.1699, 0.6614], ["Cl", "2i", 0.4625, 0.4707, 0.299]], "relaxed_in": "r²SCAN+rVV10", "starting_structure": "a measured one from the Crystallography Open Database"}, "ground_state": {"method": "r²SCAN+rVV10", "program": "dft", "energy_above_hull_meV_per_atom": 126, "magnetic_order": "none"}, "notes_on_the_results": {"notes": ["By Löwdin's projections, Sb's valence shell holds 1.94 s and 1.96 p electrons, of which the p orbital along the axis of Vzz holds 0.68 electrons, and the two across it 0.64 each on average. These counts move charge from anions to cations, so they compare only between sites with like neighbours, and to about 0.03 electron. In our tests an imbalance of under 0.2 electron followed the gradient poorly. In a few test crystals an s electron was worth about −19 mm/s of shift, and a p electron +1.", "The remaining notes are on the crystal's structure and ground state.", "Its volume ends 7% smaller than in the measured structure from which it began. The calculation leaves out thermal and zero-point expansion."]}, "run_times": {"this_property": ["r²SCAN+rVV10 single point with electric field gradients (72 atoms, 48 k-points): 26 s on 16 vCPUs (AMD EPYC).", "r²SCAN+rVV10 single point (72 atoms, 48 k-points): 76 s on 16 vCPUs (Intel Xeon).", "Together these used 27 vCPU-minutes."]}}